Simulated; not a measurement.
{"formula": "Zr2RuGa8", "space_group": "P4/mmm", "property": "orbital make-up of the electronic states", "method": {"name": "r²SCAN, with Löwdin's projections of the states", "program": "our DFT code", "known_error": "In our tests on 61 crystals, our DFT code and VASP agreed within 0.05 eV on a centre and 1 point on a share nine times in ten, but another choice of orbitals often changes a share by 10 to 60% of itself, and typically moves a centre by 0.1 eV, or by 0.3 for an early metal's d and 0.7 for a metal's p."}, "notes": ["Our DFT code projects the states on free atoms' orbitals, made orthogonal by Löwdin's method, and our own script averages over energy, so counts and shares are approximate.", "A shell's centre is the mean energy of the middle 80% of its filled states, over all its element's atoms, and its marks are the means around their 10% and 90% points. Its count includes its share of the bonds, so a formally empty shell has one too.", "Energies are from the Fermi level, and states are counted down to −12 eV, or −17 for Zr 4d, Ga 4s and Ga 4p. A shell may have gaps between its marks, so its centre is a mean and needn't be a level. Weight in a distant band can pull a mark far out, and the centre too.", "Densities of states are of both spins, and are converged to about 5%, except beside narrow peaks and in dips. Those at the Fermi level are averaged over about 0.1 eV, so beside a steep edge they take in its tail.", "The rest of the states lies in shells that aren't named, such as most elements' outer s, or in no orbital, as between the atoms. Most metals' empty p shells aren't projected on, so their neighbours' counts and shares take in part of that weight."], "structure": {"cell": {"a": 4.149, "c": 10.822}, "sites": [["Zr", "2g", 0, 0, 0.3132], ["Ru", "1a", 0, 0, 0], ["Ga", "2e", 0, 0.5, 0.5], ["Ga", "2h", 0.5, 0.5, 0.3119], ["Ga", "4i", 0, 0.5, 0.1263]], "relaxed_in": "r²SCAN", "starting_structure": "a calculated one, made by putting other elements into a structure from the Materials Project or the Crystallography Open Database and relaxing it with the learned potential PET-OMat"}, "values": {"filled_shells": {"Zr 4d": {"electrons_per_atom": 3.3, "centre_eV": -2.85, "lower_mark_eV": -6.8, "upper_mark_eV": -0.7}, "Ru 4d": {"electrons_per_atom": 7.6, "centre_eV": -2.75, "lower_mark_eV": -5.3, "upper_mark_eV": -1.0}, "Ga 4s": {"electrons_per_atom": 1.0, "centre_eV": -6.92, "lower_mark_eV": -10.1, "upper_mark_eV": -2.9}, "Ga 4p": {"electrons_per_atom": 2.0, "centre_eV": -4.07, "lower_mark_eV": -8.7, "upper_mark_eV": -1.1}}, "states_at_the_fermi_level_per_eV_per_atom": 0.39, "mean_states_per_eV_per_atom_in_ranges_from_the_fermi_level": {"−1.5 to 0 eV": 0.35, "−0.3 to 0 eV": 0.34, "0 to 0.3 eV": 0.37, "0 to 1.5 eV": 0.42}, "shares_at_the_fermi_level_percent": {"Ga 4p": 41, "Zr 4d": 26, "Ga 4s": 17, "Ru 4d": 12, "the rest": 4}, "states_at_the_fermi_level_per_eV_per_atom_of_its_element": {"Zr 4d": 0.56, "Ru 4d": 0.51, "Ga 4s": 0.089, "Ga 4p": 0.22}}, "ground_state": {"method": "r²SCAN", "program": "our DFT code", "energy_above_hull_meV_per_atom": 31, "magnetic_order": "none"}, "notes_on_the_results": {"notes": ["Within 1.5 eV of the Fermi level the density of states, per eV and atom and averaged over about 0.1 eV, is highest (0.61) at the upper end of that range. Within 1.5 eV of the Fermi level it is lowest (0.26) at −0.70 eV."]}, "run_times": {"this_property": ["Our DFT code, r²SCAN single point with density of states (11 atoms, 324 k-points, 1,536-point k-mesh for the density of states): 22 s on 16 vCPUs (AMD EPYC)."]}}